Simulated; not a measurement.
{"formula": "SrLaNi4", "space_group": "F-43m", "property": "electric field gradients and quadrupole couplings", "method": {"name": "r²SCAN", "program": "our DFT code", "known_error": "In our tests on 74 crystals, 83 quadrupole couplings of various elements lay typically 10% from the measured ones, and within 25% four times in five, though small ones can be far off."}, "notes": ["The gradients are for atoms at rest. Vzz is the tensor's principal value of largest size. A coupling is the size of eQVzz/h, for the isotope's tabulated quadrupole moment Q (Stone, IAEA, INDC(NDS)-0833, 2021).", "The gradient at Ni is less sure than the known error says. In our repeats of gradients over 0.3 × 10²¹ V/m² that passed our other checks, our DFT code's and VASP's sizes differed by over a quarter at 17 of 48 sites of Ni and 12 of 44 of Ir, against 4% of all others."], "values": {"sites": {"Sr": {"Vzz_1e21_V_per_m2": 0.0}, "La": {"Vzz_1e21_V_per_m2": 0.0}, "Ni": {"Vzz_1e21_V_per_m2": -2.85, "asymmetry": 0.0, "Vzz_axis": "along ⟨111⟩", "isotope": "61Ni", "quadrupole_coupling_size_MHz": 11.2, "highest_NQR_line_MHz": 5.59}}}, "structure": {"cell": {"a": 7.318}, "sites": [["Sr", "4a", 0, 0, 0], ["La", "4c", 0.25, 0.25, 0.25], ["Ni", "16e", 0.6248, 0.6248, 0.6248]], "relaxed_in": "r²SCAN", "starting_structure": "a calculated one from the Alexandria database"}, "ground_state": {"method": "r²SCAN", "program": "our DFT code", "energy_above_hull_meV_per_atom": 124, "magnetic_order": "none"}, "notes_on_the_results": {"notes": ["Among the atoms of Ni, Vzz lies along 4 different directions.", "By Löwdin's projections, Ni's d orbitals hold 8.88 electrons, and dxy + dx²−y² − (dxz + dyz)/2 − dz² is +0.12, with z along the axis of Vzz. These counts move charge from anions to cations, so they compare only between sites with like neighbours, and to about 0.03 electron. A positive imbalance makes Vzz more positive, but uneven p orbitals, which aren't counted, often outweigh it."]}, "run_times": {"this_property": ["Our DFT code, r²SCAN single point with electric field gradients, 2 runs (6 atoms): 13 s (12×12×12 k-mesh) and 41 s (16×16×16 k-mesh) on 4 vCPUs.", "Our DFT code, r²SCAN single point (6 atoms, 1,024 k-points): 13 s on 4 vCPUs (Intel Xeon).", "Together these used 4.5 vCPU-minutes."]}}